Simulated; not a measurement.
{"formula": "PdIn2Ga3", "space_group": "P6_3/mmc", "property": "plasma frequency and Fermi velocity", "method": {"name": "r²SCAN", "program": "The DFT code and BoltzTraP2 26.3.1", "known_error": "In our tests on 28 metals, its plasma frequencies missed the measured ones by 13% in the median and were mostly too high, most of all in the magnets Fe and FeSn, at 1.7 and 2.6 times the measured."}, "notes": ["BoltzTraP2 interpolated the bands from 488 irreducible k-points. The sums over the Fermi surface are at 300 K, without spin–orbit coupling. The plasma frequency is Drude's, unscreened. All electrons are taken to have one mean free path λ, which isn't calculated. Correlations that make electrons heavier are left out."], "values": {"plasma_frequency_eV": 7.01, "rms_fermi_velocity_1e5_m_per_s": 10.8, "resistivity_times_mean_free_path_1e-16_ohm_m2": 11.4, "lowest_plasma_frequency_eV": 5.58, "highest_plasma_frequency_eV": 7.63, "resistivity_times_mean_free_path_along_best_axis_1e-16_ohm_m2": 10.0, "resistivity_times_mean_free_path_along_worst_axis_1e-16_ohm_m2": 16.0}, "structure": {"cell": {"a": 5.416, "c": 8.965}, "sites": [["Pd", "2a", 0, 0, 0], ["In", "4f", "1/3", "2/3", 0.0656], ["Ga", "6h", 0.8323, 0.6646, 0.25]], "relaxed_in": "r²SCAN", "starting_structure": "a calculated one from the Alexandria database"}, "ground_state": {"method": "r²SCAN", "program": "dft", "energy_above_hull_meV_per_atom": 155, "magnetic_order": "none"}, "notes_on_the_results": {"notes": ["The plasma frequency is 7.63 eV in the ab plane and 5.58 along c, with a root mean square of 7.01. On their own k-mesh, these sums have 0.31 states per eV and atom at the Fermi level.", "The resistivity times λ is 10.0 × 10⁻¹⁶ Ω m² in the ab plane and 16.0 along c, with a harmonic mean of 11.4."]}, "run_times": {"this_property": ["r²SCAN single point with band energies (12 atoms, 320 k-points, bands at 48 k-points): 21 s on 4 vCPUs (AMD EPYC).", "r²SCAN single point with band energies, 6 runs (12 atoms, 320 k-points): from 11 s (bands at 95 k-points) to 26 s (bands at 320 k-points) on 16 vCPUs (AMD EPYC), summing to 1.8 min.", "BoltzTraP2, band interpolation and Boltzmann transport, 4 runs (12 atoms, 9 bands): from 18 s (48 irreducible k-points) to 20 s (488 irreducible k-points) on 4 vCPUs (AMD EPYC), summing to 77 s.", "Together these used 36 vCPU-minutes."]}}